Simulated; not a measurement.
{"formula": "Cu2C5NH4SCl", "space_group": "Pc", "property": "surface energy and band edges", "of": {"face": "(0 1 0)", "termination": "Cl, with Cu at 0.34 Å and Cu at 1.37 Å beneath it as cut"}, "method": {"name": "r²SCAN on a slab, with HSE06 for the band edges that are marked so", "program": "dft", "known_error": "In our tests on ten faces, ionisation energies were on average 0.4 eV off in HSE06 and 0.8 in r²SCAN, and up to 1.1 and 1.7 too low (MgO), and seven faces' affinities 0.3 and 0.4 eV off on average, and up to 0.9 and 1.2; the surface energy is untested."}, "notes": ["The band edges are the crystal's own, and leave out the face's states in the gap.", "The cut isn't flat, but goes round some atoms.", "The cut breaks 4.5 Cu–S (2.18 Å) bonds per nm², besides 4.5 Cu–Cu (2.91 Å) contacts, for the two new faces together.", "The slab is bare and stoichiometric. A learned potential (PET-OMat) chose its cut and starting positions, from which r²SCAN relaxed it, with its middle held. A reconstruction may have been missed.", "The remaining notes are on the crystal's structure and ground state.", "r²SCAN binds monovalent Cu in halides too weakly against divalent Cu and the metal, by 0.3 to 0.5 eV for each Cu atom in our tests against measurement. So it makes the real CuCl, CuBr and CuI unstable, and halides with less Cu too stable.", "r²SCAN puts Cu's and Ag's filled d levels too high, so such a compound's gap is typically 0.6 to 1.1 eV too narrow, and can close."], "caution": "Some of these results are doubtful; see the notes after them.", "values": {"surface_energy_J_per_m2": 0.23, "ionisation_energy_eV": 5.15, "electron_affinity_eV": 3.55, "ionisation_energy_hse06_eV": 5.96, "electron_affinity_hse06_eV": 3.36, "gap_at_face_eV": 1.48, "filled_surface_states_above_valence_top_eV": 0.11, "tensile_surface_stress_averaged_over_directions_N_per_m": 0.1, "outer_atoms_move_out_from_slab_middle_A": {"Cl": 0.28}}, "structure": {"cell": {"a": 3.882, "b": 7.864, "c": 11.383, "beta": 93.38}, "sites": [["N", "2a", 0, 0.2399, 0], ["H", "2a", 0.1807, 0.3729, 0.3918], ["H", "2a", 0.217, 0.3178, 0.8479], ["H", "2a", 0.7166, 0.4919, 0.2127], ["H", "2a", 0.7776, 0.1915, 0.1576], ["Cu", "2a", 0.0265, 0.0065, 0.468], ["Cu", "2a", 0.4407, 0.1248, 0.6734], ["C", "2a", 0.0864, 0.466, 0.4523], ["C", "2a", 0.1075, 0.3621, 0.9281], ["C", "2a", 0.83, 0.4592, 0.131], ["C", "2a", 0.8628, 0.2908, 0.1001], ["C", "2a", 0.9465, 0.4146, 0.5568], ["S", "2a", 0.9274, 0.199, 0.6001], ["Cl", "2a", 0.4499, 0.0492, 0.3305]], "relaxed_in": "r²SCAN", "starting_structure": "a measured one from the Crystallography Open Database", "slab": {"atoms": 84, "thickness_A": 23.6, "surface_cell": {"a": 3.88, "b": 11.38, "gamma": 86.6}}}, "ground_state": {"method": "r²SCAN", "program": "dft", "energy_above_hull_meV_per_atom": 238, "magnetic_order": "none"}, "notes_on_the_results": {"notes": ["Relaxing moves Cu atoms by up to 1.7 Å, so the values are of a face that has rearranged, and may no longer end as it was cut."]}, "run_times": {"this_property": ["The learned potential PET-OMat, first guess at the structure, which DFT may not use (28 atoms): 10 s on 4 vCPUs (Intel Xeon).", "The learned potential PET-OMat, screening and relaxations of candidate slabs, 6 runs (at most 128 atoms): from 2.2 min (1 face) to 16 min (14 faces) on 16 vCPUs (AMD EPYC), summing to 34 min.", "r²SCAN single point, 20 runs: from 21 s (56 atoms, 3×3×3 k-mesh) to 11 min (140 atoms, 35 k-points, cell with vacuum) on 16 vCPUs, summing to 54 min.", "r²SCAN single point, 5 runs (28 atoms): from 23 s (42 k-points) to 38 s (48 k-points) on 4 vCPUs (Intel Xeon), summing to 2.4 min.", "r²SCAN relaxation in a fixed cell, 2 runs (10 k-points, cell with vacuum): 48 s (84 atoms, 14 steps) and 66 s (56 atoms, 10 steps) on 16 vCPUs.", "r²SCAN single point with band energies (84 atoms, 12 k-points, bands at 26 k-points, cell with vacuum): 62 s on 16 vCPUs (Intel Xeon).", "r²SCAN single point with band energies, 2 runs (28 atoms, bands at 1 k-point): 18 s (24 k-points) and 19 s (30 k-points) on 4 vCPUs (Intel Xeon).", "HSE06 single point with band energies (28 atoms, 24 k-points, bands at 4 k-points): 65 s on 16 vCPUs (Intel Xeon).", "HSE06 single point (56 atoms, 8 k-points, cell with vacuum): 3.0 min on 16 vCPUs (Intel Xeon).", "Together these used 26 vCPU-hours.", "These runs were for 9 cuts of its faces together."]}}